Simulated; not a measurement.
{"formula": "CaPtSi", "space_group": "Pnma", "property": "surface energy and work function", "of": {"face": "(0 0 1)", "termination": "Ca, with Pt at 0.65 Å beneath it as cut"}, "method": {"name": "r²SCAN on a slab", "program": "dft", "known_error": "In our r²SCAN tests, work functions were 0.2 eV too low on average and up to 0.7 (37 faces of 16 crystals), and five elements' mean surface energies within 21% of measurement; compounds' are untested."}, "notes": ["The surface stress is rough: in our test on one face of a metal, it went from 0.8 to 1.9 N/m with the mesh and the thickness.", "The cut breaks 19.3 Ca–Pt (2.97 to 3.26 Å), 19.3 Ca–Si (3.02 to 3.07 Å) and 6.4 Pt–Si (2.50 Å) bonds per nm², for the two new faces together.", "The slab is bare and stoichiometric. A learned potential (PET-OMat) chose its cut and starting positions, from which r²SCAN relaxed it. A reconstruction may have been missed, and no other thickness was tried.", "The values leave out spin–orbit coupling.", "The remaining notes are on the crystal's structure and ground state.", "A real form can lie above another if it is made at high pressure or temperature. DFT can also misrank two forms, as r²SCAN puts rutile above anatase, and hcp Co above bcc."], "structure": {"cell": {"a": 7.144, "b": 4.355, "c": 7.184}, "sites": [["Ca", "4c", 0.0061, 0.25, 0.1882], ["Pt", "4c", 0.3099, 0.25, 0.9027], ["Si", "4c", 0.1738, 0.25, 0.5821]], "relaxed_in": "r²SCAN", "starting_structure": "a calculated one from the Materials Project", "slab": {"atoms": 24, "thickness_A": 14.4, "surface_cell": {"a": 4.35, "b": 7.14, "gamma": 90.0}}}, "values": {"surface_energy_J_per_m2": 1.25, "work_function_eV": 2.61, "tensile_surface_stress_averaged_over_directions_N_per_m": 2.0, "outer_atoms_move_out_from_slab_middle_A": {"Ca": 0.06}}, "ground_state": {"method": "r²SCAN", "program": "dft", "energy_above_hull_meV_per_atom": 61, "magnetic_order": "none"}, "notes_on_the_results": {"notes": ["Another cut of this face gives 1.34 J/m².", "The remaining notes are on the crystal's structure and ground state.", "The crystal lies 61 meV per atom above another structure of this formula, one from the Materials Project in space group P2_13."]}, "run_times": {"this_property": ["The learned potential PET-OMat, first guess at the structure, which DFT may not use (12 atoms): 8 s on 4 vCPUs (Intel Xeon).", "The learned potential PET-OMat, screening and relaxations of candidate slabs, 3 runs (at most 112 atoms): from 45 s (1 face) to 3.6 min (14 faces) on 16 vCPUs (Intel Xeon), summing to 5.1 min.", "r²SCAN relaxation in a fixed cell, 5 runs (cell with vacuum): from 29 s (24 atoms, 54 k-points, 6 steps) to 61 s (48 atoms, 27 k-points, 5 steps) on 16 vCPUs, summing to 3.7 min.", "r²SCAN single point, 9 runs: from 11 s (12 atoms, 1,040 k-points) to 61 s (24 atoms, 104 k-points, cell with vacuum) on 16 vCPUs, summing to 5.7 min.", "Together these used 3.9 vCPU-hours.", "These runs were for 5 cuts of its faces together."]}}